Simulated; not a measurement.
{"formula": "Ag6W3O8(TeO3)4", "space_group": "C2/c", "property": "refractive index and optical absorption", "method": {"name": "r²SCAN by independent particles, moved to HSE06's gap, without excitons, local fields, phonons or spin–orbit coupling", "program": "dft", "known_error": "In our tests on 54 crystals with direct gaps over 1.2 eV, it missed the refractive index measured below the gap by 3% on average, while Abbe numbers were about a quarter too high, and absorption near the edge was often only half the measured."}, "notes": ["If p, d or f levels of W and Te form a band edge, spin–orbit coupling mixes them, which can brighten a weak or forbidden transition, though not one that parity forbids.", "The onsets share the error of HSE06's gap. In our tests on 25 oxides of early transition metals to which it gave 2 to 4 eV, HSE06 missed the measured gap, mostly an edge of absorption, by 0.4 eV on average, and was usually too wide.", "Coordinates of k are in the reciprocal axes of the conventional cell.", "The remaining notes are on the crystal's structure and ground state.", "r²SCAN puts Cu's and Ag's filled d levels too high, so such a compound's gap is typically 0.8 to 1.5 eV too narrow, and can close.", "With spin–orbit coupling a gap in r²SCAN is usually too narrow, so it needn't be nearer the real one than the gap without."], "caution": "Some of these results are doubtful; see the notes after them.", "structure": {"cell": {"a": 29.822, "b": 6.733, "c": 9.532, "beta": 91.77}, "sites": [["Ag", "8f", 0.0289, 0.1014, 0.4054], ["Ag", "8f", 0.1062, 0.15, 0.7025], ["Ag", "8f", 0.1846, 0.1819, 0.9814], ["W", "4e", 0, 0.5645, 0.25], ["W", "8f", 0.1648, 0.3074, 0.344], ["Te", "8f", 0.08, 0.3584, 0.037], ["Te", "8f", 0.2293, 0.3687, 0.6455], ["O", "8f", 0.0296, 0.3053, 0.1482], ["O", "8f", 0.0329, 0.2726, 0.6518], ["O", "8f", 0.0463, 0.4968, 0.8893], ["O", "8f", 0.0828, 0.1156, 0.9465], ["O", "8f", 0.1248, 0.1861, 0.2304], ["O", "8f", 0.1473, 0.4392, 0.8369], ["O", "8f", 0.1499, 0.2374, 0.5163], ["O", "8f", 0.2075, 0.367, 0.1743], ["O", "8f", 0.2091, 0.0567, 0.336], ["O", "8f", 0.2278, 0.4119, 0.4474]], "relaxed_in": "r²SCAN", "starting_structure": "a measured one from the Crystallography Open Database"}, "values": {"refractive_index_at_long_wavelengths": 2.16, "electronic_permittivity": 4.68, "refractive_index_at_589_nm": 2.24, "refractive_index_at_589_nm_by_polarisation": {"perpendicular to the bc plane": 2.2, "along b": 2.24, "along c": 2.27}, "birefringence_at_long_wavelengths": 0.067, "birefringence_at_589_nm": 0.076, "abbe_number": 21, "onset_of_direct_absorption_at_1_per_μm_eV": 3.94, "onset_above_band_gap_eV": 0.05, "onset_of_direct_absorption_at_10_per_μm_eV": 4.06, "direct_absorption_at_589_nm_per_μm": 0, "efficiency_of_an_ideal_solar_cell_0.5_μm_thick_by_direct_absorption_percent": 0.1}, "ground_state": {"method": "r²SCAN", "program": "dft", "energy_above_hull_meV_per_atom": 10, "magnetic_order": "none"}, "notes_on_the_results": {"notes": ["Every transition is moved up by 1.11 eV, which makes the least direct gap 3.92 eV, as in HSE06. The band gap in HSE06 is 3.89 eV, and without phonons nothing is absorbed between the two.", "The transition across r²SCAN's least direct gap, at a point near k = (0.99, 0, −0.39), is weak: its Kane energy 2|p|²/m is 0.02 eV, as a mean over polarisations. That is summed over the 2 transitions within about 0.03 eV of the lowest. The first transition at that point whose mean Kane energy is 1 eV or more lies 1.18 eV higher.", "The polarisations' onsets lie close together: their spread, from where one reaches 1 per μm to where all do, is 0.02 eV.", "Up to 11 eV, the mean ε₂, smoothed by 0.1 eV, has peaks of 1.6 at 4.2 eV and 5.5 at 6.4 eV.", "Spin–orbit coupling, which is left out, narrows the least direct gap by 0.09 eV, and may move the onsets by as much.", "The remaining notes are on the crystal's structure and ground state.", "The ground state's band edges weren't searched for again with spin–orbit coupling, so its gap with that may be too wide."]}, "run_times": {"this_property": ["HSE06 single point with band energies (66 atoms, 6 k-points, bands at 8 k-points): 99 s on 32 vCPUs (AMD EPYC).", "r²SCAN single point with independent-particle optics (66 atoms, 25 k-points, 571 bands, k·p interpolation between the k-points): 1.9 min on 16 vCPUs (AMD EPYC).", "r²SCAN single point with independent-particle optics (66 atoms, 25 k-points, 1 k-point for the optics, 134 empty bands): 77 s on 16 vCPUs (Intel Xeon).", "Together these used 1.7 vCPU-hours."]}}